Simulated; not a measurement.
{"series": "recombinative desorption, as the site changes (reaction: H* + H* → H₂(g); crystal: Si; face: (001)-2×1; cover of the other sites: H; a guest atom: with one As atom in the nearest like top site that isn't bonded to the site)", "what_changes": "the site", "about": "These values are gathered from the members' own records, and the series may have further members that aren't given here. A pair of members is compared in the methods that have both. The methods disagree on it if two put it in opposite orders, each by more than any stated margin, and it's otherwise too close to tell if one is within that margin. Signs are counted likewise. A percentage is null where the mean size is within the margin. Agreement between methods doesn't show that they're right.", "quantities": [{"quantity": "the barrier from the lowest earlier minimum on the surface to the saddle, in eV", "methods_and_checks": ["Plane-wave PAW DFT on slabs in the DFT code, with no zero-point terms. A learned potential proposed the structures, r²SCAN+rVV10 converged them, and any other method is a single point on those. This sort of step missed our check against measurements. Against 6 measured barriers to the desorption of H₂ from Si, Ge and diamond, and of HCl and HBr from Ge, with zero-point terms added and the lowest of our mechanisms for each, r²SCAN+rVV10 was off by 0.33 eV on average (15% of their mean size), and too high in 4. On the same structures the error was 0.34 eV (15%) in HSE06-D3(BJ), 0.43 eV (19%) in rev-vdW-DF2, 0.49 eV (21%) in RPBE. Of 8 differences over 0.3 eV between those cases, r²SCAN+rVV10 had the right sign in 8, and was off by 0.63 eV (39%) on average. Most of the references rest on desorption peaks with an assumed prefactor, and are uncertain by about 15%. The largest misses, on diamond, are each for one mechanism. RPBE has no dispersion term, so can put a state that dispersion binds, as it does a large adsorbed molecule, far too high. The methods' agreement is therefore also counted without it."], "members": [{"member": "at neighbouring atoms of two dimers in one row (Si–H and Si–H)", "r²SCAN+rVV10": 2.34, "HSE06-D3(BJ)": 2.32, "rev-vdW-DF2": 2.09, "RPBE": 2.13, "ωB97M-V": 2.85}, {"member": "at the two atoms of one dimer (Si–H and Si–H)", "r²SCAN+rVV10": 2.68, "HSE06-D3(BJ)": 2.64, "rev-vdW-DF2": 2.51, "RPBE": 2.53}], "agreement": {"margin": 0.03, "all methods but RPBE": {"on_each_member's_sign": {"agree": 2, "disagree": 0}, "on_each_pair's_order": {"agree": 1, "disagree": 0}}, "all methods": {"on_each_member's_sign": {"agree": 2, "disagree": 0}, "on_each_pair's_order": {"agree": 1, "disagree": 0}}, "HSE06-D3(BJ) against r²SCAN+rVV10": {"on_each_member's_sign": {"agree": 2, "disagree": 0}, "on_each_pair's_order": {"agree": 1, "disagree": 0}, "mean_difference": -0.03, "mean_absolute_difference_as_percent_of_the_mean_size": 1.2, "mean_absolute_difference_in_changes_between_members_as_percent_of_their_mean_size": 5.9}, "rev-vdW-DF2 against r²SCAN+rVV10": {"on_each_member's_sign": {"agree": 2, "disagree": 0}, "on_each_pair's_order": {"agree": 1, "disagree": 0}, "mean_difference": -0.21, "mean_absolute_difference_as_percent_of_the_mean_size": 8.4, "mean_absolute_difference_in_changes_between_members_as_percent_of_their_mean_size": 23.5}, "RPBE against r²SCAN+rVV10": {"on_each_member's_sign": {"agree": 2, "disagree": 0}, "on_each_pair's_order": {"agree": 1, "disagree": 0}, "mean_difference": -0.18, "mean_absolute_difference_as_percent_of_the_mean_size": 7.2, "mean_absolute_difference_in_changes_between_members_as_percent_of_their_mean_size": 17.6}}}, {"quantity": "the largest rise on the whole way from the reactants to the products, any desorption included, in eV", "methods_and_checks": ["Plane-wave PAW DFT on slabs in the DFT code, with no zero-point terms. A learned potential proposed the structures, r²SCAN+rVV10 converged them, and any other method is a single point on those. This sort of step missed our check against measurements. Against 6 measured barriers to the desorption of H₂ from Si, Ge and diamond, and of HCl and HBr from Ge, with zero-point terms added and the lowest of our mechanisms for each, r²SCAN+rVV10 was off by 0.33 eV on average (15% of their mean size), and too high in 4. On the same structures the error was 0.34 eV (15%) in HSE06-D3(BJ), 0.43 eV (19%) in rev-vdW-DF2, 0.49 eV (21%) in RPBE. Of 8 differences over 0.3 eV between those cases, r²SCAN+rVV10 had the right sign in 8, and was off by 0.63 eV (39%) on average. Most of the references rest on desorption peaks with an assumed prefactor, and are uncertain by about 15%. The largest misses, on diamond, are each for one mechanism. RPBE has no dispersion term, so can put a state that dispersion binds, as it does a large adsorbed molecule, far too high. The methods' agreement is therefore also counted without it."], "members": [{"member": "at neighbouring atoms of two dimers in one row (Si–H and Si–H)", "r²SCAN+rVV10": 2.34, "HSE06-D3(BJ)": 2.33, "rev-vdW-DF2": 2.24, "RPBE": 2.13, "ωB97M-V": 2.85}, {"member": "at the two atoms of one dimer (Si–H and Si–H)", "r²SCAN+rVV10": 2.68, "HSE06-D3(BJ)": 2.64, "rev-vdW-DF2": 2.51, "RPBE": 2.53}], "agreement": {"margin": 0.03, "all methods but RPBE": {"on_each_member's_sign": {"agree": 2, "disagree": 0}, "on_each_pair's_order": {"agree": 1, "disagree": 0}}, "all methods": {"on_each_member's_sign": {"agree": 2, "disagree": 0}, "on_each_pair's_order": {"agree": 1, "disagree": 0}}, "HSE06-D3(BJ) against r²SCAN+rVV10": {"on_each_member's_sign": {"agree": 2, "disagree": 0}, "on_each_pair's_order": {"agree": 1, "disagree": 0}, "mean_difference": -0.025, "mean_absolute_difference_as_percent_of_the_mean_size": 1.0, "mean_absolute_difference_in_changes_between_members_as_percent_of_their_mean_size": 8.8}, "rev-vdW-DF2 against r²SCAN+rVV10": {"on_each_member's_sign": {"agree": 2, "disagree": 0}, "on_each_pair's_order": {"agree": 1, "disagree": 0}, "mean_difference": -0.135, "mean_absolute_difference_as_percent_of_the_mean_size": 5.4, "mean_absolute_difference_in_changes_between_members_as_percent_of_their_mean_size": 20.6}, "RPBE against r²SCAN+rVV10": {"on_each_member's_sign": {"agree": 2, "disagree": 0}, "on_each_pair's_order": {"agree": 1, "disagree": 0}, "mean_difference": -0.18, "mean_absolute_difference_as_percent_of_the_mean_size": 7.2, "mean_absolute_difference_in_changes_between_members_as_percent_of_their_mean_size": 17.6}}}, {"quantity": "the reaction energy, in eV", "methods_and_checks": ["Plane-wave PAW DFT on slabs in the DFT code, with no zero-point terms. A learned potential proposed the structures, r²SCAN+rVV10 converged them, and any other method is a single point on those. This sort of step missed our check against measurements. Against 6 measured barriers to the desorption of H₂ from Si, Ge and diamond, and of HCl and HBr from Ge, with zero-point terms added and the lowest of our mechanisms for each, r²SCAN+rVV10 was off by 0.33 eV on average (15% of their mean size), and too high in 4. On the same structures the error was 0.34 eV (15%) in HSE06-D3(BJ), 0.43 eV (19%) in rev-vdW-DF2, 0.49 eV (21%) in RPBE. Of 8 differences over 0.3 eV between those cases, r²SCAN+rVV10 had the right sign in 8, and was off by 0.63 eV (39%) on average. Most of the references rest on desorption peaks with an assumed prefactor, and are uncertain by about 15%. The largest misses, on diamond, are each for one mechanism. RPBE has no dispersion term, so can put a state that dispersion binds, as it does a large adsorbed molecule, far too high. The methods' agreement is therefore also counted without it."], "members": [{"member": "at neighbouring atoms of two dimers in one row (Si–H and Si–H)", "r²SCAN+rVV10": 2.31, "HSE06-D3(BJ)": 2.33, "rev-vdW-DF2": 2.24, "RPBE": 2.09, "ωB97M-V": 2.71}, {"member": "at the two atoms of one dimer (Si–H and Si–H)", "r²SCAN+rVV10": 2.21, "HSE06-D3(BJ)": 2.18, "rev-vdW-DF2": 1.96, "RPBE": 1.84}], "agreement": {"margin": 0.03, "all methods but RPBE": {"on_each_member's_sign": {"agree": 2, "disagree": 0}, "on_each_pair's_order": {"agree": 1, "disagree": 0}}, "all methods": {"on_each_member's_sign": {"agree": 2, "disagree": 0}, "on_each_pair's_order": {"agree": 1, "disagree": 0}}, "HSE06-D3(BJ) against r²SCAN+rVV10": {"on_each_member's_sign": {"agree": 2, "disagree": 0}, "on_each_pair's_order": {"agree": 1, "disagree": 0}, "mean_difference": -0.005, "mean_absolute_difference_as_percent_of_the_mean_size": 1.1, "mean_absolute_difference_in_changes_between_members_as_percent_of_their_mean_size": 50.0}, "rev-vdW-DF2 against r²SCAN+rVV10": {"on_each_member's_sign": {"agree": 2, "disagree": 0}, "on_each_pair's_order": {"agree": 1, "disagree": 0}, "mean_difference": -0.16, "mean_absolute_difference_as_percent_of_the_mean_size": 7.1, "mean_absolute_difference_in_changes_between_members_as_percent_of_their_mean_size": 180.0}, "RPBE against r²SCAN+rVV10": {"on_each_member's_sign": {"agree": 2, "disagree": 0}, "on_each_pair's_order": {"agree": 1, "disagree": 0}, "mean_difference": -0.295, "mean_absolute_difference_as_percent_of_the_mean_size": 13.1, "mean_absolute_difference_in_changes_between_members_as_percent_of_their_mean_size": 150.0}}}]}